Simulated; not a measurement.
{"subject": "A step of wet etching: the Si–O bond of SiF₃–OSi(OH)₃, attacked in water by water, helped by H₃PO₄, with 3 further water molecules", "context": "The cluster is a free molecule that stands for one site of SiO₂, with no lattice to hold it. The etchant is met in hot phosphoric acid. Clusters and etchants are crossed systematically, so this needn't be a workable etch, and one step's rate isn't a film's etch rate.", "cluster_smiles": "O[Si](O)(O)[O:2][Si:1](F)(F)F", "etchant_smiles": "[OH2:3].OP(O)(O)=O", "numbered_atoms": "1 is the centre, 2 leaves it, and 3 or an atom like it attacks. Protons on N, O, S and halogens are free to move, so the names are of the starting forms.", "total_charge": 0, "method": {"search": "A learned potential (OrbMol-v2), with a correction for the solvent that we fitted to DFT, searched at random for the complexes, intermediates and saddles, with protons passing directly or by way of the other molecules. It kept only paths on which the named etchant breaks the named bond, though a water may bind the centre too, and which leave the cluster's other bonds whole. So an attack by another of the molecules, on another bond or on a capping group may be faster. Most of that search ran on a quicker network that we taught to copy the potential, which then refined the lowest. All structures are closed shells, so no path by way of radicals, or of the solid's own electrons and holes, was searched.", "structures_and_vibrations": "B3LYP-D4 in PySCF, in a C-PCM continuum of water with SMD's radii (but at least 2 Å for metals), then converged the lowest candidates, followed each saddle downhill to both its ends by relaxations in short steps, and gave the vibrations, by differences of its forces. Its basis is def2-SVP on H to F, and def2-TZVP on heavier atoms without the main groups' f functions, with diffuse functions on N, chalcogens and halogens. Every structure, vibration and energy here is from DFT or beyond. ", "energies": "Final energies are single points by PySCF, in the def2-TZVPD basis with density fitting, in SMD's continuum of water at 25 °C, with SMD18's radii for Br and I and at least 2 Å for each metal. Elements past Kr have def2's scalar-relativistic core potentials, and there is no other relativity, no spin–orbit coupling and no counterpoise correction. The second continuum is C-PCM, with 1.2 times the van der Waals radii (1.32 Å for H, and at least 2.4 Å for metals) and no surface tensions. The values in a vacuum are on the same structures. There most ions with two or more negative charges don't bind their last electrons, which only the basis holds in. CCSD(T) is a composite estimate of its basis limit in a vacuum, with ωB97M-V's solvation energy added: Hartree–Fock in quadruple zeta, MP2's correlation extrapolated from triple and quadruple zeta (both by PySCF), and Psi4's DLPNO-CCSD(T) less its local MP2 in triple zeta, with its normal cut-offs, but for a tight one on pairs and looser ones on triples. The bases are jun-cc-pV(n+d)Z for H, B to F and Al to Cl, cc-pwCVnZ for the d block, and aug-cc-pwCVnZ less its highest diffuse shell for the heavier p block, with core potentials from Cu on. The d block's outer cores and the heavier p block's d shells are correlated, and other cores are frozen. On 14 small reactions of ours, the local approximation was 0.014 eV (0.6% of their mean size) from canonical CCSD(T) on average, and at most 0.04 eV (3%), and bound every complex a little too weakly.", "charges_and_bond_orders": "Charges, Wiberg's bond orders (both in intrinsic atomic orbitals) and frontier levels are ωB97M-V's in SMD. Atoms are numbered by their lines in that point's own structure, and angles are in degrees.", "free_energies": "A free energy adds to each method's energy the zero-point and thermal terms of a rigid rotor and harmonic oscillator, with Grimme's free-rotor entropy for soft modes, at 1 mol/L. Each state is the lowest arrangement that was found for it, with no symmetry number or entropy of conformers, so values are for one bond. Changes of conformer and of hydrogen bonds, the moves of protons away from an intermediate's centre or within the reactants' and products' complexes, and a metal's uptake of water are all taken to be fast.", "barriers_and_rates": "The barrier is the largest rise in free energy along the path, from the separate reactants, their complex, or any intermediate that is reached before that rise's top. B3LYP-D4, with estimated thermal terms, judges which minima off the path are so reached. But where such a minimum seemed deep enough to raise the barrier, and its way in lay within about 30 kJ/mol of that top, ωB97M-V at 25 °C settles it for all methods. Every method's barrier is along the path that is lowest by ωB97M-V, which needn't be its own lowest. Rates are Eyring's, with no tunnelling or recrossing. The continuum is that of pure water at 25 °C at every temperature, which is a rough stand-in for a hot or concentrated bath, and its own entropy is counted in the energy. Bringing molecules together costs a gas's entropy here, so a barrier from the separate reactants probably grows too fast with temperature, by roughly 15 kJ/mol in 100 K, and these rates give no reliable activation energy."}, "known_errors": "These calculations missed their check against measurements, in every method. On 31 measured rates of molecules in water, ωB97M-V's barriers are 13 kJ/mol (17%) off on average, which is over a hundredfold in rate. It orders 49 of 53 clearly different pairs of molecules' rates rightly, but its differences are about as far off as the measured ones are large. Against 19 etch rates of Si, Ge and their compounds, each taken as one site's barrier, it's 27 kJ/mol (30%) off, and orders only 16 of 21 clear pairs rightly, so it doesn't predict selectivities. Its 22 activation energies are 30 kJ/mol (51%) too low on average. No molecule tested an oxidation, fluoride's attack on Si, or any bond of Si or Ge but Si–O, and nothing tested HfO₂, ZrO₂, a low-k film or any III–V compound but AlN. For Si–O bonds, ωB97M-V's barriers are 13 kJ/mol (19%) too high on average for four methylsiloxanes with H₃O⁺ and OH⁻, but 30 (30%) too low against six etch rates of silica. Water's own path also runs in such a bath, so a barrier above water's doesn't mean that this etchant slows the step. In our own tests, three new searches in place of the one, with an earlier and less thorough way of following them up, moved 102 barriers by 4 kJ/mol (6%) on average, 13 of them by over 10, and by at most 26. Converging and vibrating the structures again in a triple-zeta basis on every atom moved 21 smaller cases' barriers by 1.2 kJ/mol (1.4%) on average, and by at most 4. The forces leave out the grid's response. Adding it, on a finer grid, moved 34 structures' free energies by 0.3 kJ/mol on average (0.4% of a typical barrier), and by at most 3.", "separate_reactants": {"about": "The zero of every level is the cluster alone at 1 mol/L, and the etchant together with its waters at 1 mol/L, each in the continuum.", "cluster": {"centre": "Si6", "centre's_charge": 2.16, "centre's_neighbours": [{"atoms": "Si6–O5", "group": "O(Si), which leaves", "length_ang": 1.58, "bond_order": 0.79, "charge": -1.03, "hydrogen_bonds_accepted": 0}, {"atoms": "Si6–F7", "group": "F", "length_ang": 1.584, "bond_order": 0.66, "charge": -0.57, "hydrogen_bonds_accepted": 0, "angle_from_the_leaving_atom": 112}, {"atoms": "Si6–F8", "group": "F", "length_ang": 1.582, "bond_order": 0.67, "charge": -0.57, "hydrogen_bonds_accepted": 0, "angle_from_the_leaving_atom": 111}, {"atoms": "Si6–F9", "group": "F", "length_ang": 1.584, "bond_order": 0.66, "charge": -0.57, "hydrogen_bonds_accepted": 0, "angle_from_the_leaving_atom": 112}], "highest_filled_eV": -11.769, "lowest_empty_eV": 0.443, "imaginary_modes_counted_as_real_per_cm": ["36i"]}, "etchant_with_its_waters": {"molecules": "H₃PO₄ + 4 H₂O", "highest_filled_eV": -11.133}}, "mechanism": "associative: the centre takes a new group, and the bond breaks afterwards", "lowest_path_found": [{"point": "the reactants' complex", "molecules": "Si₂H₃O₄F₃ + H₃PO₄ + 4 H₂O", "free_energy_at_25_C_kJ_per_mol": {"ωB97M-V": 13.6, "PBE0-D3(BJ)": 7.8, "r²SCAN-D4": 3.4, "LC-ωPBE-D3(BJ)": 13.2, "ωB97M-V in C-PCM": 15.9}, "energy_without_thermal_terms_by_ωB97M-V_kJ_per_mol": -56.4, "centre": "Si6", "centre's_charge": 2.14, "centre's_neighbours": [{"atoms": "Si6–O5", "group": "O(Si), which leaves", "length_ang": 1.573, "bond_order": 0.78, "charge": -1.02, "hydrogen_bonds_accepted": 0}, {"atoms": "Si6–F7", "group": "F", "length_ang": 1.582, "bond_order": 0.66, "charge": -0.56, "hydrogen_bonds_accepted": 0, "angle_from_the_leaving_atom": 113}, {"atoms": "Si6–F8", "group": "F", "length_ang": 1.588, "bond_order": 0.66, "charge": -0.57, "hydrogen_bonds_accepted": 0, "angle_from_the_leaving_atom": 110}, {"atoms": "Si6–F9", "group": "F", "length_ang": 1.581, "bond_order": 0.66, "charge": -0.56, "hydrogen_bonds_accepted": 0, "angle_from_the_leaving_atom": 114}]}, {"point": "held point 1", "what": "No lower saddle was found for this part, in which Si6–O16 forms. In its place this is the structure relaxed with Si6–O16 held apart, from which DFT falls to the bonded side when it's let go.", "force_left_on_that_bond_eV_per_ang": 0.05, "free_energy_at_25_C_kJ_per_mol": {"ωB97M-V": 18.6, "PBE0-D3(BJ)": 17.2, "r²SCAN-D4": 12.9, "LC-ωPBE-D3(BJ)": 19.7, "ωB97M-V in C-PCM": 23.9}, "energy_without_thermal_terms_by_ωB97M-V_kJ_per_mol": -45.3, "centre": "Si6", "centre's_charge": 2.15, "centre's_neighbours": [{"atoms": "Si6–O5", "group": "O(Si), which leaves", "length_ang": 1.57, "bond_order": 0.8, "charge": -1.02, "hydrogen_bonds_accepted": 0}, {"atoms": "Si6–F7", "group": "F", "length_ang": 1.587, "bond_order": 0.66, "charge": -0.57, "hydrogen_bonds_accepted": 0, "angle_from_the_leaving_atom": 111}, {"atoms": "Si6–F8", "group": "F", "length_ang": 1.584, "bond_order": 0.66, "charge": -0.56, "hydrogen_bonds_accepted": 0, "angle_from_the_leaving_atom": 113}, {"atoms": "Si6–F9", "group": "F", "length_ang": 1.586, "bond_order": 0.65, "charge": -0.56, "hydrogen_bonds_accepted": 1, "angle_from_the_leaving_atom": 113}, {"atoms": "Si6–O16", "group": "OH₂", "length_ang": 3.368, "bond_order": 0, "charge": -0.82, "hydrogen_bonds_accepted": 0, "angle_from_the_leaving_atom": 72}]}, {"point": "intermediate 1", "what": "an adduct", "molecules": "Si₂H₅O₅F₃ + H₃PO₄ + 3 H₂O", "free_energy_at_25_C_kJ_per_mol": {"ωB97M-V": 11.4, "PBE0-D3(BJ)": 8.7, "r²SCAN-D4": 4.4, "LC-ωPBE-D3(BJ)": 9.9, "ωB97M-V in C-PCM": 16.8}, "energy_without_thermal_terms_by_ωB97M-V_kJ_per_mol": -65.2, "centre": "Si6", "centre's_charge": 2.05, "centre's_neighbours": [{"atoms": "Si6–O5", "group": "O(Si), which leaves", "length_ang": 1.62, "bond_order": 0.71, "charge": -1.02, "hydrogen_bonds_accepted": 0}, {"atoms": "Si6–F7", "group": "F", "length_ang": 1.657, "bond_order": 0.57, "charge": -0.62, "hydrogen_bonds_accepted": 0, "angle_from_the_leaving_atom": 96}, {"atoms": "Si6–F8", "group": "F", "length_ang": 1.621, "bond_order": 0.61, "charge": -0.59, "hydrogen_bonds_accepted": 0, "angle_from_the_leaving_atom": 118}, {"atoms": "Si6–F9", "group": "F", "length_ang": 1.63, "bond_order": 0.59, "charge": -0.58, "hydrogen_bonds_accepted": 1, "angle_from_the_leaving_atom": 118}, {"atoms": "Si6–O16", "group": "OH₂", "length_ang": 1.896, "bond_order": 0.4, "charge": -0.7, "hydrogen_bonds_accepted": 0, "angle_from_the_leaving_atom": 93}]}, {"point": "saddle 1", "what": "Between the two ends of its descents, Si6–O16 forms.", "unstable_mode_per_cm": "70i", "that_mode_mostly_changes": ["Si6–O16"], "free_energy_at_25_C_kJ_per_mol": {"ωB97M-V": 37.5, "PBE0-D3(BJ)": 36.4, "r²SCAN-D4": 30.3, "LC-ωPBE-D3(BJ)": 36.8, "ωB97M-V in C-PCM": 36.0}, "energy_without_thermal_terms_by_ωB97M-V_kJ_per_mol": -42.7, "centre": "Si6", "centre's_charge": 2.03, "centre's_neighbours": [{"atoms": "Si6–O5", "group": "O(Si), which leaves", "length_ang": 1.658, "bond_order": 0.65, "charge": -1.03, "hydrogen_bonds_accepted": 0}, {"atoms": "Si6–F7", "group": "F", "length_ang": 1.644, "bond_order": 0.58, "charge": -0.61, "hydrogen_bonds_accepted": 0, "angle_from_the_leaving_atom": 150}, {"atoms": "Si6–F8", "group": "F", "length_ang": 1.664, "bond_order": 0.56, "charge": -0.62, "hydrogen_bonds_accepted": 0, "angle_from_the_leaving_atom": 92}, {"atoms": "Si6–F9", "group": "F", "length_ang": 1.623, "bond_order": 0.59, "charge": -0.6, "hydrogen_bonds_accepted": 0, "angle_from_the_leaving_atom": 105}, {"atoms": "Si6–O10", "group": "OH₂", "length_ang": 1.821, "bond_order": 0.47, "charge": -0.71, "hydrogen_bonds_accepted": 0, "angle_from_the_leaving_atom": 88}, {"atoms": "Si6–O16", "group": "OH₂", "length_ang": 2.945, "bond_order": 0.06, "charge": -0.73, "hydrogen_bonds_accepted": 1, "angle_from_the_leaving_atom": 78}]}, {"point": "intermediate 2", "what": "an adduct", "molecules": "Si₂H₇O₆F₃ + H₃PO₄ + 2 H₂O", "free_energy_at_25_C_kJ_per_mol": {"ωB97M-V": 19.4, "PBE0-D3(BJ)": 23.9, "r²SCAN-D4": 16.7, "LC-ωPBE-D3(BJ)": 17.2, "ωB97M-V in C-PCM": 21.5}, "energy_without_thermal_terms_by_ωB97M-V_kJ_per_mol": -64.3, "centre": "Si6", "centre's_charge": 1.97, "centre's_neighbours": [{"atoms": "Si6–O5", "group": "O(Si), which leaves", "length_ang": 1.7, "bond_order": 0.57, "charge": -1.03, "hydrogen_bonds_accepted": 0}, {"atoms": "Si6–F7", "group": "F", "length_ang": 1.684, "bond_order": 0.52, "charge": -0.64, "hydrogen_bonds_accepted": 0, "angle_from_the_leaving_atom": 171}, {"atoms": "Si6–F8", "group": "F", "length_ang": 1.675, "bond_order": 0.54, "charge": -0.64, "hydrogen_bonds_accepted": 0, "angle_from_the_leaving_atom": 95}, {"atoms": "Si6–F9", "group": "F", "length_ang": 1.67, "bond_order": 0.54, "charge": -0.64, "hydrogen_bonds_accepted": 0, "angle_from_the_leaving_atom": 94}, {"atoms": "Si6–O10", "group": "OH₂", "length_ang": 1.859, "bond_order": 0.43, "charge": -0.71, "hydrogen_bonds_accepted": 0, "angle_from_the_leaving_atom": 88}, {"atoms": "Si6–O16", "group": "OH₂", "length_ang": 1.934, "bond_order": 0.37, "charge": -0.69, "hydrogen_bonds_accepted": 0, "angle_from_the_leaving_atom": 88}]}, {"point": "saddle 2", "what": "Between the two ends of its descents, H30 moves from O10 to O11 and H31 moves from O15 to O5.", "unstable_mode_per_cm": "521i", "that_mode_mostly_changes": ["O15–H31", "O5–H31"], "free_energy_at_25_C_kJ_per_mol": {"ωB97M-V": 18.7, "PBE0-D3(BJ)": 23.0, "r²SCAN-D4": 10.1, "LC-ωPBE-D3(BJ)": 14.7, "ωB97M-V in C-PCM": 24.3}, "energy_without_thermal_terms_by_ωB97M-V_kJ_per_mol": -47.2, "note": "By ωB97M-V, with the thermal terms, it lies under a neighbouring minimum, and so is no barrier from that side.", "centre": "Si6", "centre's_charge": 1.96, "centre's_neighbours": [{"atoms": "Si6–O5", "group": "OH(Si), which leaves", "length_ang": 1.826, "bond_order": 0.45, "charge": -0.92, "hydrogen_bonds_accepted": 0}, {"atoms": "Si6–F7", "group": "F", "length_ang": 1.69, "bond_order": 0.52, "charge": -0.62, "hydrogen_bonds_accepted": 1, "angle_from_the_leaving_atom": 89}, {"atoms": "Si6–F8", "group": "F", "length_ang": 1.685, "bond_order": 0.52, "charge": -0.62, "hydrogen_bonds_accepted": 0, "angle_from_the_leaving_atom": 90}, {"atoms": "Si6–F9", "group": "F", "length_ang": 1.672, "bond_order": 0.54, "charge": -0.63, "hydrogen_bonds_accepted": 0, "angle_from_the_leaving_atom": 176}, {"atoms": "Si6–O10", "group": "OH", "length_ang": 1.739, "bond_order": 0.56, "charge": -0.85, "hydrogen_bonds_accepted": 1, "angle_from_the_leaving_atom": 88}, {"atoms": "Si6–O16", "group": "OH₂", "length_ang": 1.905, "bond_order": 0.39, "charge": -0.68, "hydrogen_bonds_accepted": 0, "angle_from_the_leaving_atom": 88}], "other_changing_bonds": [{"atoms": "O5–H31", "length_ang": 1.183, "bond_order": 0.42}, {"atoms": "O10–H30", "length_ang": 1.42, "bond_order": 0.24}, {"atoms": "O11–H30", "length_ang": 1.062, "bond_order": 0.59}, {"atoms": "O15–H31", "length_ang": 1.219, "bond_order": 0.4}]}, {"point": "intermediate 3", "what": "an adduct", "molecules": "Si₂H₇O₆F₃ + H₃PO₄ + 2 H₂O", "free_energy_at_25_C_kJ_per_mol": {"ωB97M-V": 30.6, "PBE0-D3(BJ)": 35.5, "r²SCAN-D4": 25.2, "LC-ωPBE-D3(BJ)": 28.6, "ωB97M-V in C-PCM": 40.4}, "energy_without_thermal_terms_by_ωB97M-V_kJ_per_mol": -52.3, "centre": "Si6", "centre's_charge": 1.97, "centre's_neighbours": [{"atoms": "Si6–O5", "group": "OH(Si), which leaves", "length_ang": 1.943, "bond_order": 0.36, "charge": -0.84, "hydrogen_bonds_accepted": 0}, {"atoms": "Si6–F7", "group": "F", "length_ang": 1.666, "bond_order": 0.55, "charge": -0.63, "hydrogen_bonds_accepted": 0, "angle_from_the_leaving_atom": 88}, {"atoms": "Si6–F8", "group": "F", "length_ang": 1.684, "bond_order": 0.52, "charge": -0.61, "hydrogen_bonds_accepted": 0, "angle_from_the_leaving_atom": 85}, {"atoms": "Si6–F9", "group": "F", "length_ang": 1.665, "bond_order": 0.55, "charge": -0.63, "hydrogen_bonds_accepted": 0, "angle_from_the_leaving_atom": 177}, {"atoms": "Si6–O10", "group": "OH₂", "length_ang": 1.869, "bond_order": 0.41, "charge": -0.69, "hydrogen_bonds_accepted": 0, "angle_from_the_leaving_atom": 88}, {"atoms": "Si6–O16", "group": "OH", "length_ang": 1.729, "bond_order": 0.58, "charge": -0.86, "hydrogen_bonds_accepted": 1, "angle_from_the_leaving_atom": 87}]}, {"point": "saddle 3", "what": "Between the two ends of its descents, Si6–O5 breaks.", "unstable_mode_per_cm": "46i", "that_mode_mostly_changes": ["O5–Si6"], "free_energy_at_25_C_kJ_per_mol": {"ωB97M-V": 39.8, "PBE0-D3(BJ)": 43.5, "r²SCAN-D4": 35.7, "LC-ωPBE-D3(BJ)": 40.7, "ωB97M-V in C-PCM": 48.9}, "energy_without_thermal_terms_by_ωB97M-V_kJ_per_mol": -34.9, "centre": "Si6", "centre's_charge": 2.03, "centre's_neighbours": [{"atoms": "Si6–O5", "group": "OH(Si), which leaves", "length_ang": 2.873, "bond_order": 0.06, "charge": -0.91, "hydrogen_bonds_accepted": 0}, {"atoms": "Si6–F7", "group": "F", "length_ang": 1.66, "bond_order": 0.56, "charge": -0.62, "hydrogen_bonds_accepted": 0, "angle_from_the_leaving_atom": 83}, {"atoms": "Si6–F8", "group": "F", "length_ang": 1.63, "bond_order": 0.6, "charge": -0.59, "hydrogen_bonds_accepted": 0, "angle_from_the_leaving_atom": 70}, {"atoms": "Si6–F9", "group": "F", "length_ang": 1.621, "bond_order": 0.6, "charge": -0.6, "hydrogen_bonds_accepted": 0, "angle_from_the_leaving_atom": 176}, {"atoms": "Si6–O10", "group": "OH₂", "length_ang": 1.868, "bond_order": 0.42, "charge": -0.7, "hydrogen_bonds_accepted": 0, "angle_from_the_leaving_atom": 92}, {"atoms": "Si6–O16", "group": "OH", "length_ang": 1.67, "bond_order": 0.68, "charge": -0.86, "hydrogen_bonds_accepted": 1, "angle_from_the_leaving_atom": 72}], "other_imaginary_modes_counted_as_real_per_cm": ["20i"]}, {"point": "the products' complex", "molecules": "SiH₄O₄ + SiHOF₃ + H₃PO₄ + 3 H₂O", "free_energy_at_25_C_kJ_per_mol": {"ωB97M-V": 21.0, "PBE0-D3(BJ)": 16.8, "r²SCAN-D4": 12.1, "LC-ωPBE-D3(BJ)": 20.3, "ωB97M-V in C-PCM": 22.0}, "energy_without_thermal_terms_by_ωB97M-V_kJ_per_mol": -39.5, "centre": "Si6", "centre's_charge": 2.11, "centre's_neighbours": [{"atoms": "Si6–O5", "group": "OH(Si), which leaves", "length_ang": 3.48, "bond_order": 0, "charge": -0.87, "hydrogen_bonds_accepted": 1}, {"atoms": "Si6–F7", "group": "F", "length_ang": 1.588, "bond_order": 0.66, "charge": -0.57, "hydrogen_bonds_accepted": 0}, {"atoms": "Si6–F8", "group": "F", "length_ang": 1.592, "bond_order": 0.65, "charge": -0.57, "hydrogen_bonds_accepted": 0}, {"atoms": "Si6–F9", "group": "F", "length_ang": 1.584, "bond_order": 0.66, "charge": -0.57, "hydrogen_bonds_accepted": 0}, {"atoms": "Si6–O16", "group": "OH", "length_ang": 1.586, "bond_order": 0.84, "charge": -0.91, "hydrogen_bonds_accepted": 1}]}], "barrier": {"at_25_C_kJ_per_mol": {"ωB97M-V": 39.8, "PBE0-D3(BJ)": 43.5, "r²SCAN-D4": 35.7, "LC-ωPBE-D3(BJ)": 40.7, "ωB97M-V in C-PCM": 48.9}, "range_over_the_methods_kJ_per_mol": 13.2, "that_range_as_percent_of_ωB97M-V's_barrier": 33, "by_ωB97M-V_it_runs": "from the separate reactants to saddle 3", "its_parts_by_ωB97M-V_kJ_per_mol": {"energy_in_a_vacuum": -14.9, "the_continuum": -20.1, "zero_point_energy": 11.6, "thermal_enthalpy": -5.0, "minus_T_times_entropy": 68.2}, "the_same_rise_by_the_structures'_B3LYP-D4_kJ_per_mol": 39.8}, "rates": [{"celsius": 25, "barrier_by_ωB97M-V_kJ_per_mol": 39.8, "log10_of_the_rate_per_second_with_1_mol_per_L_of_etchant": {"ωB97M-V": 5.8, "PBE0-D3(BJ)": 5.2, "r²SCAN-D4": 6.5, "LC-ωPBE-D3(BJ)": 5.7, "ωB97M-V in C-PCM": 4.2}, "log10_of_the_dilute_rate_constant_from_the_separate_reactants_by_ωB97M-V_L_per_mol_s": 5.8}, {"celsius": 80, "barrier_by_ωB97M-V_kJ_per_mol": 52.5, "log10_of_the_rate_per_second_with_1_mol_per_L_of_etchant": {"ωB97M-V": 5.1, "PBE0-D3(BJ)": 4.6, "r²SCAN-D4": 5.7, "LC-ωPBE-D3(BJ)": 5.0, "ωB97M-V in C-PCM": 3.8}}, {"celsius": 160, "barrier_by_ωB97M-V_kJ_per_mol": 70.9, "log10_of_the_rate_per_second_with_1_mol_per_L_of_etchant": {"ωB97M-V": 4.4, "PBE0-D3(BJ)": 4.0, "r²SCAN-D4": 4.9, "LC-ωPBE-D3(BJ)": 4.3, "ωB97M-V in C-PCM": 3.3}}], "another_path": {"mechanism": "associative: the centre takes a new group, and the bond breaks afterwards", "points": ["the reactants' complex", "held point 1", "intermediate 1", {"point": "saddle 4", "what": "Between the two ends of its descents, H31 moves from O17 to O18.", "unstable_mode_per_cm": "395i", "that_mode_mostly_changes": ["O18–H31", "O17–H31"], "free_energy_at_25_C_kJ_per_mol": {"ωB97M-V": 16.0, "PBE0-D3(BJ)": 13.2, "r²SCAN-D4": 4.5, "LC-ωPBE-D3(BJ)": 13.3, "ωB97M-V in C-PCM": 25.2}, "energy_without_thermal_terms_by_ωB97M-V_kJ_per_mol": -57.9, "centre": "Si6", "centre's_charge": 2.02, "centre's_neighbours": [{"atoms": "Si6–O5", "group": "O(Si), which leaves", "length_ang": 1.651, "bond_order": 0.68, "charge": -1.02, "hydrogen_bonds_accepted": 0}, {"atoms": "Si6–F7", "group": "F", "length_ang": 1.698, "bond_order": 0.51, "charge": -0.64, "hydrogen_bonds_accepted": 0, "angle_from_the_leaving_atom": 93}, {"atoms": "Si6–F8", "group": "F", "length_ang": 1.7, "bond_order": 0.5, "charge": -0.62, "hydrogen_bonds_accepted": 1, "angle_from_the_leaving_atom": 91}, {"atoms": "Si6–F9", "group": "F", "length_ang": 1.628, "bond_order": 0.61, "charge": -0.59, "hydrogen_bonds_accepted": 0, "angle_from_the_leaving_atom": 119}, {"atoms": "Si6–O17", "group": "OH₂", "length_ang": 1.703, "bond_order": 0.6, "charge": -0.77, "hydrogen_bonds_accepted": 0, "angle_from_the_leaving_atom": 121}], "other_changing_bonds": [{"atoms": "O17–H31", "length_ang": 1.151, "bond_order": 0.47}, {"atoms": "O18–H31", "length_ang": 1.278, "bond_order": 0.36}]}, {"point": "intermediate 4", "what": "an adduct", "molecules": "Si₂H₄O₅F₃⁻ + H₃PO₄ + H₃O⁺ + 2 H₂O", "free_energy_at_25_C_kJ_per_mol": {"ωB97M-V": 12.3, "PBE0-D3(BJ)": 7.6, "r²SCAN-D4": 2.8, "LC-ωPBE-D3(BJ)": 9.1, "ωB97M-V in C-PCM": 21.3}, "energy_without_thermal_terms_by_ωB97M-V_kJ_per_mol": -67.9, "centre": "Si6", "centre's_charge": 2.01, "centre's_neighbours": [{"atoms": "Si6–O5", "group": "O(Si), which leaves", "length_ang": 1.641, "bond_order": 0.68, "charge": -1.02, "hydrogen_bonds_accepted": 0}, {"atoms": "Si6–F7", "group": "F", "length_ang": 1.71, "bond_order": 0.49, "charge": -0.62, "hydrogen_bonds_accepted": 1, "angle_from_the_leaving_atom": 93}, {"atoms": "Si6–F8", "group": "F", "length_ang": 1.725, "bond_order": 0.48, "charge": -0.62, "hydrogen_bonds_accepted": 1, "angle_from_the_leaving_atom": 91}, {"atoms": "Si6–F9", "group": "F", "length_ang": 1.631, "bond_order": 0.61, "charge": -0.59, "hydrogen_bonds_accepted": 0, "angle_from_the_leaving_atom": 118}, {"atoms": "Si6–O17", "group": "OH", "length_ang": 1.683, "bond_order": 0.67, "charge": -0.86, "hydrogen_bonds_accepted": 1, "angle_from_the_leaving_atom": 121}]}, {"point": "saddle 5", "what": "Between the two ends of its descents, H24 moves from O11 to O5.", "unstable_mode_per_cm": "555i", "that_mode_mostly_changes": ["O11–H24", "O5–H24"], "free_energy_at_25_C_kJ_per_mol": {"ωB97M-V": 20.6, "PBE0-D3(BJ)": 15.5, "r²SCAN-D4": 8.7, "LC-ωPBE-D3(BJ)": 15.6, "ωB97M-V in C-PCM": 24.8}, "energy_without_thermal_terms_by_ωB97M-V_kJ_per_mol": -43.6, "centre": "Si6", "centre's_charge": 2.03, "centre's_neighbours": [{"atoms": "Si6–O5", "group": "OH(Si), which leaves", "length_ang": 1.807, "bond_order": 0.47, "charge": -0.92, "hydrogen_bonds_accepted": 0}, {"atoms": "Si6–F7", "group": "F", "length_ang": 1.632, "bond_order": 0.59, "charge": -0.58, "hydrogen_bonds_accepted": 0, "angle_from_the_leaving_atom": 88}, {"atoms": "Si6–F8", "group": "F", "length_ang": 1.673, "bond_order": 0.55, "charge": -0.63, "hydrogen_bonds_accepted": 0, "angle_from_the_leaving_atom": 178}, {"atoms": "Si6–F9", "group": "F", "length_ang": 1.625, "bond_order": 0.61, "charge": -0.59, "hydrogen_bonds_accepted": 0, "angle_from_the_leaving_atom": 89}, {"atoms": "Si6–O16", "group": "OH", "length_ang": 1.669, "bond_order": 0.68, "charge": -0.85, "hydrogen_bonds_accepted": 1, "angle_from_the_leaving_atom": 89}], "other_changing_bonds": [{"atoms": "O5–H24", "length_ang": 1.19, "bond_order": 0.41}, {"atoms": "O11–H24", "length_ang": 1.215, "bond_order": 0.4}]}, {"point": "intermediate 5", "what": "an adduct", "molecules": "Si₂H₅O₅F₃ + H₃PO₄ + 3 H₂O", "free_energy_at_25_C_kJ_per_mol": {"ωB97M-V": 20.5, "PBE0-D3(BJ)": 17.4, "r²SCAN-D4": 12.2, "LC-ωPBE-D3(BJ)": 17.4, "ωB97M-V in C-PCM": 24.5}, "energy_without_thermal_terms_by_ωB97M-V_kJ_per_mol": -46.8, "centre": "Si6", "centre's_charge": 2.04, "centre's_neighbours": [{"atoms": "Si6–O5", "group": "OH(Si), which leaves", "length_ang": 1.849, "bond_order": 0.43, "charge": -0.87, "hydrogen_bonds_accepted": 0}, {"atoms": "Si6–F7", "group": "F", "length_ang": 1.627, "bond_order": 0.6, "charge": -0.58, "hydrogen_bonds_accepted": 0, "angle_from_the_leaving_atom": 86}, {"atoms": "Si6–F8", "group": "F", "length_ang": 1.663, "bond_order": 0.56, "charge": -0.62, "hydrogen_bonds_accepted": 0, "angle_from_the_leaving_atom": 178}, {"atoms": "Si6–F9", "group": "F", "length_ang": 1.619, "bond_order": 0.61, "charge": -0.59, "hydrogen_bonds_accepted": 0, "angle_from_the_leaving_atom": 88}, {"atoms": "Si6–O16", "group": "OH", "length_ang": 1.66, "bond_order": 0.7, "charge": -0.86, "hydrogen_bonds_accepted": 1, "angle_from_the_leaving_atom": 88}], "imaginary_modes_counted_as_real_per_cm": ["7i"]}, {"point": "saddle 6", "what": "Between the two ends of its descents, Si6–O5 breaks.", "unstable_mode_per_cm": "115i", "that_mode_mostly_changes": ["O5–Si6"], "free_energy_at_25_C_kJ_per_mol": {"ωB97M-V": 43.9, "PBE0-D3(BJ)": 44.3, "r²SCAN-D4": 39.3, "LC-ωPBE-D3(BJ)": 46.7, "ωB97M-V in C-PCM": 58.6}, "energy_without_thermal_terms_by_ωB97M-V_kJ_per_mol": -34.4, "centre": "Si6", "centre's_charge": 2.06, "centre's_neighbours": [{"atoms": "Si6–O5", "group": "OH(Si), which leaves", "length_ang": 2.197, "bond_order": 0.24, "charge": -0.87, "hydrogen_bonds_accepted": 0}, {"atoms": "Si6–F7", "group": "F", "length_ang": 1.602, "bond_order": 0.63, "charge": -0.58, "hydrogen_bonds_accepted": 0, "angle_from_the_leaving_atom": 81}, {"atoms": "Si6–F8", "group": "F", "length_ang": 1.627, "bond_order": 0.6, "charge": -0.6, "hydrogen_bonds_accepted": 0, "angle_from_the_leaving_atom": 176}, {"atoms": "Si6–F9", "group": "F", "length_ang": 1.605, "bond_order": 0.62, "charge": -0.57, "hydrogen_bonds_accepted": 0, "angle_from_the_leaving_atom": 81}, {"atoms": "Si6–O16", "group": "OH", "length_ang": 1.614, "bond_order": 0.79, "charge": -0.9, "hydrogen_bonds_accepted": 1, "angle_from_the_leaving_atom": 86}]}, "the products' complex"], "barrier_at_25_C_kJ_per_mol": {"ωB97M-V": 43.9, "PBE0-D3(BJ)": 44.3, "r²SCAN-D4": 39.3, "LC-ωPBE-D3(BJ)": 46.7, "ωB97M-V in C-PCM": 58.6}}, "other_minima": [{"point": "intermediate 6", "what": "an adduct", "molecules": "Si₂H₅PO₈F₃⁻ + H₃O⁺ + 3 H₂O", "free_energy_at_25_C_kJ_per_mol": {"ωB97M-V": 7.2, "PBE0-D3(BJ)": 3.4, "r²SCAN-D4": 0.6, "LC-ωPBE-D3(BJ)": 3.6, "ωB97M-V in C-PCM": 15.1}, "energy_without_thermal_terms_by_ωB97M-V_kJ_per_mol": -73.8, "centre": "Si6", "centre's_charge": 2.03, "centre's_neighbours": [{"atoms": "Si6–O5", "group": "O(Si), which leaves", "length_ang": 1.641, "bond_order": 0.68, "charge": -1.02, "hydrogen_bonds_accepted": 0}, {"atoms": "Si6–F7", "group": "F", "length_ang": 1.636, "bond_order": 0.59, "charge": -0.59, "hydrogen_bonds_accepted": 0, "angle_from_the_leaving_atom": 118}, {"atoms": "Si6–F8", "group": "F", "length_ang": 1.674, "bond_order": 0.55, "charge": -0.63, "hydrogen_bonds_accepted": 0, "angle_from_the_leaving_atom": 93}, {"atoms": "Si6–F9", "group": "F", "length_ang": 1.642, "bond_order": 0.59, "charge": -0.59, "hydrogen_bonds_accepted": 0, "angle_from_the_leaving_atom": 118}, {"atoms": "Si6–O15", "group": "O(P)", "length_ang": 1.794, "bond_order": 0.49, "charge": -0.98, "hydrogen_bonds_accepted": 0, "angle_from_the_leaving_atom": 93}]}], "net_reaction": {"about": "That bond's reaction with the neutral reagent, between separate molecules in the continuum with no explicit water, each at 1 mol/L but for water, which is pure. Against eight measured equilibria, ωB97M-V's net reactions are 28 kJ/mol (109%) too favourable for the four in which HF replaces a borate's OH, and 6 (47%) off on average for the rest.", "smiles": "O + O[Si](O)(O)O[Si](F)(F)F >> O[Si](F)(F)F + O[Si](O)(O)O", "free_energy_at_25_C_kJ_per_mol": {"ωB97M-V": -0.7, "PBE0-D3(BJ)": -0.2, "r²SCAN-D4": -0.9, "LC-ωPBE-D3(BJ)": 1.0, "CCSD(T)": 1.4, "ωB97M-V in C-PCM": 0.6}, "energy_without_thermal_terms_by_ωB97M-V_kJ_per_mol": 16.5}, "other_saddles_or_held_points": {"about": "These are the structures' own B3LYP-D4 energies, with no thermal terms, above the reactants' complex. None is on the paths above.", "list": [{"between": ["the reactants' complex", "intermediate 6"], "is_a_saddle": false, "energy_kJ_per_mol": 9.4, "changing_bonds_ang": ["Si–O 3.37"]}]}, "starts_in_the_search": 9422, "series": ["Si–OSi(OH)₃, with OH or F on the centre, in which what changes is the number of F groups on the centre", "SiF–OSi(OH)₃, with F or OSi(OH)₃ on the centre, in which what changes is the number of OSi(OH)₃ groups on the centre", "SiF₃ bound to another Si through O, in which what changes is the group that leaves", "SiF₃ bound to a glass's dopant through O, in which what changes is the group that leaves", "MF₃–OM(OH)₃, in which what changes is the element M", "MF₃–OSi(OH)₃, in which what changes is the element M", "SiF₃–OSi(OH)₃ with each etchant"], "structures_ang": {"the separate cluster": ["O -0.281 1.280 1.276", "Si -0.908 -0.029 0.536", "O -2.305 0.234 -0.246", "O -1.263 -1.268 1.523", "O 0.275 -0.456 -0.522", "Si 1.671 -0.263 -1.237", "F 1.926 1.240 -1.670", "F 1.758 -1.148 -2.545", "F 2.882 -0.685 -0.307", "H -0.795 1.749 1.951", "H -2.367 0.950 -0.896", "H -0.592 -1.604 2.136"], "the reactants' complex": ["O 0.679 1.082 -1.874", "Si -0.927 1.280 -1.986", "O -1.731 -0.136 -2.154", "O -1.260 2.375 -3.139", "O -1.538 1.904 -0.611", "Si -2.044 2.392 0.797", "F -2.891 1.299 1.565", "F -3.014 3.637 0.617", "F -0.886 2.896 1.749", "O 1.107 -3.620 2.142", "O -0.304 -0.056 1.537", "P 1.246 -0.199 1.336", "O 1.865 1.169 1.755", "O 1.813 -1.161 2.430", "O 1.573 -0.623 -0.068", "O -1.732 -1.705 0.187", "O 1.924 2.933 -0.124", "O 0.536 -3.147 -0.475", "H 1.035 0.374 -1.259", "H -1.526 -0.721 -2.900", "H -0.898 2.269 -4.031", "H 1.844 -4.236 2.283", "H 0.925 -3.641 1.170", "H -0.886 -0.734 1.023", "H 1.868 1.897 1.035", "H 1.546 -2.147 2.342", "H -1.892 -1.202 -0.640", "H -1.063 -2.376 -0.080", "H 1.324 3.679 0.036", "H 1.527 2.439 -0.873", "H 0.767 -3.636 -1.279", "H 1.015 -2.286 -0.514"], "held point 1": ["O -1.059 -1.387 1.375", "Si -2.163 -1.023 0.224", "O -3.690 -1.352 0.678", "O -1.833 -1.726 -1.192", "O -2.138 0.611 0.120", "Si -2.228 2.177 0.088", "F -3.022 2.734 1.344", "F -2.989 2.716 -1.193", "F -0.813 2.893 0.123", "O 1.035 -2.990 0.867", "O 0.696 0.559 1.863", "P 1.885 0.332 0.847", "O 2.892 1.477 1.154", "O 2.677 -0.945 1.310", "O 1.419 0.247 -0.567", "O -0.335 1.182 -2.514", "O 2.089 3.798 0.384", "O 0.759 -2.130 -1.675", "H -0.386 -2.107 1.233", "H -3.971 -2.275 0.767", "H -0.886 -1.893 -1.457", "H 1.176 -3.909 1.145", "H 1.009 -2.981 -0.120", "H -0.030 -0.122 1.773", "H 2.600 2.405 0.836", "H 2.152 -1.795 1.199", "H 0.271 0.898 -1.797", "H -0.935 0.431 -2.627", "H 1.130 3.712 0.249", "H 2.443 4.040 -0.488", "H 1.120 -2.325 -2.552", "H 1.125 -1.254 -1.396"], "intermediate 1": ["O -1.009 -1.365 1.418", "Si -2.199 -1.018 0.335", "O -3.679 -1.421 0.893", "O -1.934 -1.768 -1.079", "O -2.241 0.599 0.224", "Si -1.970 2.048 -0.447", "F -3.073 2.879 0.468", "F -2.748 2.411 -1.822", "F -0.748 2.957 0.134", "O 1.068 -2.987 0.774", "O 0.786 0.516 1.842", "P 1.951 0.311 0.804", "O 2.969 1.443 1.103", "O 2.742 -0.988 1.179", "O 1.444 0.277 -0.609", "O -0.628 1.370 -1.602", "O 2.017 3.745 0.473", "O 0.653 -2.083 -1.741", "H -0.368 -2.100 1.239", "H -3.891 -2.357 1.024", "H -1.003 -1.889 -1.405", "H 1.236 -3.910 1.018", "H 0.981 -2.954 -0.209", "H 0.039 -0.152 1.751", "H 2.638 2.381 0.845", "H 2.196 -1.831 1.069", "H 0.213 0.958 -1.186", "H -0.921 0.782 -2.318", "H 1.073 3.573 0.300", "H 2.371 4.081 -0.366", "H 0.974 -2.286 -2.632", "H 1.057 -1.223 -1.477"], "saddle 1": ["O -1.536 -0.162 2.431", "Si -1.148 1.272 1.722", "O -1.748 2.534 2.566", "O -1.815 1.353 0.227", "O 0.451 1.241 1.621", "Si 1.930 1.583 0.954", "F 2.884 1.807 -0.366", "F 1.648 3.223 1.001", "F 2.982 1.495 2.186", "O 2.055 -0.180 0.514", "O -2.434 -0.836 -1.084", "P -1.279 -1.583 -1.834", "O -1.989 -2.391 -2.987", "O -0.708 -2.692 -0.891", "O -0.253 -0.682 -2.426", "O 0.147 1.807 -1.379", "O 0.251 -1.931 1.397", "O 2.389 -1.037 -1.870", "H -2.456 -0.363 2.663", "H -1.507 2.635 3.499", "H -1.166 1.692 -0.468", "H 0.267 2.511 -2.033", "H 2.269 -0.477 -0.446", "H 0.577 -2.646 1.967", "H 2.917 -0.464 -2.447", "H -0.341 -2.398 0.010", "H 0.067 0.962 -1.881", "H -0.449 -1.453 1.905", "H 1.392 -0.823 0.899", "H -2.203 -0.008 -0.554", "H -2.652 -3.048 -2.709", "H 1.457 -0.945 -2.186"], "intermediate 2": ["O -1.573 -0.268 2.441", "Si -1.253 1.197 1.760", "O -1.785 2.454 2.659", "O -2.174 1.231 0.386", "O 0.313 1.192 1.517", "Si 1.719 1.632 0.668", "F 3.040 1.871 -0.349", "F 1.402 3.277 0.714", "F 2.671 1.652 2.040", "O 2.056 -0.181 0.435", "O -2.544 -0.884 -1.106", "P -1.286 -1.555 -1.756", "O -1.843 -2.372 -2.984", "O -0.796 -2.731 -0.859", "O -0.229 -0.562 -2.109", "O 0.669 1.599 -0.956", "O 0.268 -1.974 1.370", "O 2.448 -1.158 -1.946", "H -2.485 -0.519 2.652", "H -1.244 2.759 3.404", "H -2.196 2.043 -0.146", "H 1.110 2.042 -1.699", "H 2.307 -0.525 -0.483", "H 0.618 -2.672 1.945", "H 2.970 -0.603 -2.547", "H -0.369 -2.466 0.027", "H 0.293 0.741 -1.323", "H -0.428 -1.498 1.886", "H 1.400 -0.820 0.827", "H -2.386 -0.057 -0.551", "H -2.203 -1.831 -3.710", "H 1.509 -1.016 -2.206"], "saddle 2": ["O 2.935 -1.744 1.637", "Si 2.217 -0.365 1.140", "O 3.189 0.567 0.212", "O 1.821 0.495 2.454", "O 0.843 -0.785 0.303", "Si 0.736 -1.833 -1.187", "F 1.196 -3.154 -0.238", "F 2.344 -1.481 -1.547", "F 0.533 -2.802 -2.535", "O 0.086 -0.452 -2.020", "O -0.615 1.716 -1.037", "P -1.521 1.588 0.213", "O -1.437 2.918 1.011", "O -3.030 1.526 -0.193", "O -1.132 0.370 1.033", "O -1.037 -2.278 -0.649", "O -3.220 -0.853 -1.348", "O 0.900 3.096 2.170", "H 2.595 -2.559 1.229", "H 3.346 0.227 -0.684", "H 1.521 1.430 2.354", "H -1.812 -1.698 -0.899", "H -0.190 -0.610 -2.933", "H 1.525 3.612 1.632", "H -0.547 3.056 1.477", "H -3.244 0.658 -0.655", "H -1.170 -2.595 0.259", "H -4.006 -1.371 -1.105", "H -3.255 -0.779 -2.317", "H -0.309 0.803 -1.487", "H -0.143 -0.246 0.676", "H 0.881 3.542 3.034"], "intermediate 3": ["O 2.106 1.121 -1.098", "Si 2.228 0.147 0.196", "O 2.314 0.911 1.620", "O 3.582 -0.747 0.109", "O 0.848 -0.821 0.207", "Si 0.248 -2.263 -0.949", "F 0.416 -3.288 0.354", "F 1.867 -2.390 -1.392", "F -0.200 -3.474 -2.000", "O 0.095 -1.015 -2.332", "O -0.534 1.398 -1.756", "P -1.668 1.776 -0.849", "O -1.322 2.845 0.223", "O -2.823 2.536 -1.619", "O -2.288 0.541 -0.135", "O -1.362 -1.784 -0.537", "O -0.621 -0.623 2.353", "O -0.061 2.037 2.317", "H 1.197 1.400 -1.360", "H 1.549 1.463 1.912", "H 3.562 -1.478 -0.530", "H -1.885 -0.400 -0.315", "H -0.218 -0.067 -2.136", "H -0.187 2.585 3.108", "H -0.819 2.530 1.056", "H -3.110 2.109 -2.446", "H -1.798 -2.382 0.085", "H -0.311 -1.172 3.092", "H -1.532 -0.910 2.176", "H 0.865 -0.955 -2.922", "H 0.271 -0.768 1.039", "H -0.408 1.137 2.530"], "saddle 3": ["O 2.158 1.016 -1.011", "Si 2.310 0.227 0.415", "O 2.491 1.232 1.693", "O 3.730 -0.591 0.386", "O 1.018 -0.748 0.603", "Si 0.050 -2.535 -1.427", "F 0.352 -3.680 -0.264", "F 1.642 -2.258 -1.640", "F -0.379 -3.583 -2.588", "O -0.250 -1.128 -2.617", "O -0.469 1.264 -1.749", "P -1.582 1.693 -0.840", "O -1.214 2.767 0.210", "O -2.735 2.447 -1.614", "O -2.216 0.470 -0.098", "O -1.274 -1.923 -0.613", "O -0.786 -0.473 2.642", "O -0.036 2.099 2.368", "H 1.235 1.182 -1.312", "H 1.670 1.669 2.015", "H 3.891 -1.184 -0.363", "H -1.842 -0.438 -0.332", "H -0.352 -0.171 -2.268", "H -0.227 2.705 3.102", "H -0.732 2.482 1.076", "H -3.028 2.013 -2.436", "H -1.432 -2.362 0.237", "H -0.683 -0.978 3.465", "H -1.689 -0.654 2.334", "H 0.357 -1.089 -3.376", "H 0.408 -0.679 1.373", "H -0.387 1.209 2.630"], "the products' complex": ["O -0.323 -2.279 -3.213", "Si -0.782 -1.381 -1.931", "O -0.400 -2.150 -0.540", "O -2.361 -1.046 -2.064", "O 0.164 -0.025 -1.921", "Si -1.177 2.586 -0.050", "F -1.621 3.915 0.698", "F -2.123 2.511 -1.329", "F 0.287 2.825 -0.606", "O 2.074 -3.382 -0.023", "O 0.421 -0.435 1.382", "P 1.890 -0.165 1.200", "O 2.468 0.898 2.179", "O 2.786 -1.409 1.475", "O 2.183 0.339 -0.261", "O -1.378 1.300 0.856", "O 0.955 2.983 2.310", "O -3.591 -0.321 0.191", "H -0.925 -2.951 -3.565", "H -0.226 -1.585 0.255", "H -2.863 -0.794 -1.239", "H 2.619 -3.448 -0.823", "H 1.191 -3.076 -0.334", "H 0.114 0.610 -2.652", "H 1.906 1.749 2.258", "H 2.559 -2.219 0.886", "H -0.643 0.634 1.088", "H 1.434 0.224 -0.920", "H 1.407 3.819 2.116", "H 0.552 3.109 3.184", "H -3.713 -1.063 0.803", "H -2.883 0.227 0.589"], "saddle 4": ["O -0.395 -4.107 0.384", "Si -0.186 -2.506 0.597", "O 1.300 -2.119 -0.018", "O -0.134 -2.180 2.191", "O -1.342 -1.624 -0.124", "Si -1.637 -0.886 -1.571", "F -0.454 -1.803 -2.373", "F -2.806 0.123 -0.860", "F -2.781 -1.501 -2.552", "O -1.959 1.587 1.293", "O 1.628 1.939 0.082", "P 1.715 1.114 1.317", "O 2.423 1.972 2.437", "O 2.601 -0.171 1.196", "O 0.345 0.595 1.865", "O 1.773 0.517 -2.317", "O -0.784 0.517 -2.022", "O -0.749 2.664 -0.906", "H -1.260 -4.508 0.553", "H 1.371 -2.040 -0.985", "H -0.004 -1.236 2.407", "H -2.443 0.966 0.709", "H -2.546 1.791 2.039", "H 0.168 2.560 -0.532", "H 2.513 1.546 3.309", "H 2.174 -0.937 0.702", "H 2.114 1.052 -3.050", "H 1.892 1.067 -1.509", "H 0.197 0.428 -2.282", "H -0.541 1.051 1.634", "H -0.867 1.541 -1.504", "H -1.324 2.590 -0.111"], "intermediate 4": ["O -0.001 -3.497 -1.176", "Si 0.021 -2.180 -0.212", "O 1.507 -1.465 -0.167", "O -0.306 -2.636 1.321", "O -1.101 -1.169 -0.768", "Si -1.731 -0.110 -1.851", "F -0.436 -0.312 -2.948", "F -3.089 0.170 -0.824", "F -2.753 -0.688 -2.984", "O -2.491 1.016 1.695", "O 0.933 2.081 1.454", "P 1.026 0.874 2.321", "O 1.369 1.363 3.783", "O 2.171 -0.131 1.965", "O -0.274 0.011 2.358", "O 2.116 0.172 -2.213", "O -1.350 1.527 -1.779", "O 1.032 2.249 -1.074", "H 0.635 -4.211 -1.020", "H 1.819 -0.930 -0.943", "H -0.343 -1.896 1.958", "H -2.775 0.675 0.818", "H -3.193 0.766 2.315", "H 0.087 2.026 -1.385", "H 1.408 0.669 4.465", "H 1.989 -0.685 1.136", "H 1.340 -0.018 -2.783", "H 2.903 0.150 -2.779", "H -1.972 2.060 -1.259", "H -1.182 0.449 2.094", "H 1.030 2.152 -0.048", "H 1.607 1.517 -1.469"], "saddle 5": ["O -1.190 -1.978 1.726", "Si -2.050 -1.222 0.578", "O -3.580 -1.193 1.131", "O -1.988 -1.940 -0.879", "O -1.439 0.332 0.452", "Si -1.940 1.734 -0.572", "F -3.342 0.951 -0.862", "F -2.446 3.020 -1.514", "F -1.836 2.683 0.742", "O 1.247 -2.960 0.937", "O 0.715 0.693 1.457", "P 1.953 0.395 0.632", "O 3.004 1.528 0.753", "O 2.734 -0.866 1.078", "O 1.543 0.173 -0.868", "O -0.577 1.489 -1.502", "O 2.023 3.843 0.253", "O 0.588 -2.405 -1.623", "H -0.314 -2.377 1.504", "H -4.224 -0.634 0.672", "H -1.092 -2.122 -1.259", "H 1.582 -3.824 1.222", "H 1.077 -3.017 -0.037", "H -0.389 0.502 0.987", "H 2.634 2.471 0.573", "H 2.197 -1.739 1.065", "H -0.442 2.127 -2.221", "H 0.721 0.695 -1.169", "H 1.722 4.289 1.061", "H 1.217 3.710 -0.274", "H 0.849 -2.818 -2.461", "H 1.045 -1.540 -1.586"], "intermediate 5": ["O -1.191 -2.004 1.725", "Si -2.067 -1.255 0.592", "O -3.595 -1.241 1.137", "O -1.980 -1.914 -0.885", "O -1.481 0.331 0.506", "Si -1.981 1.754 -0.564", "F -3.369 0.944 -0.815", "F -2.495 3.020 -1.512", "F -1.858 2.694 0.749", "O 1.230 -2.969 0.930", "O 0.739 0.698 1.515", "P 1.957 0.401 0.688", "O 3.040 1.516 0.783", "O 2.750 -0.872 1.100", "O 1.551 0.184 -0.824", "O -0.623 1.467 -1.475", "O 2.067 3.880 0.431", "O 0.587 -2.362 -1.626", "H -0.311 -2.398 1.497", "H -4.248 -0.684 0.687", "H -1.078 -2.087 -1.263", "H 1.549 -3.842 1.207", "H 1.070 -3.011 -0.045", "H -0.548 0.488 0.992", "H 2.677 2.461 0.638", "H 2.212 -1.736 1.080", "H -0.477 2.084 -2.210", "H 0.724 0.689 -1.113", "H 1.112 3.850 0.605", "H 2.142 4.168 -0.494", "H 0.844 -2.751 -2.476", "H 1.051 -1.502 -1.561"], "saddle 6": ["O -2.329 0.746 -1.727", "Si -2.354 -0.192 -0.387", "O -3.657 -1.156 -0.527", "O -2.474 0.765 0.917", "O -0.955 -1.068 -0.294", "Si 0.337 -1.928 -1.849", "F 0.216 -3.201 -0.883", "F 1.213 -2.650 -3.014", "F -0.973 -1.644 -2.733", "O 2.847 -1.117 0.960", "O 1.096 3.460 1.605", "P 1.163 2.012 1.332", "O 0.035 1.249 2.149", "O 2.539 1.376 1.733", "O 0.977 1.620 -0.183", "O 1.372 -0.747 -1.474", "O 0.333 -1.355 1.979", "O -0.656 2.917 -1.628", "H -2.325 0.325 -2.601", "H -3.796 -1.874 0.110", "H -1.656 1.094 1.347", "H 0.313 2.192 -0.735", "H 3.692 -1.574 1.097", "H 1.284 -1.483 1.746", "H 0.154 0.250 2.207", "H 2.708 0.423 1.445", "H 1.110 0.049 -0.951", "H 2.656 -1.157 0.002", "H 0.104 -2.007 2.659", "H -0.535 -1.231 0.605", "H -1.073 3.660 -1.163", "H -1.365 2.243 -1.744"], "intermediate 6": ["O -1.079 -1.353 0.466", "Si -1.855 0.038 0.065", "O -1.334 0.605 -1.377", "O -3.443 -0.344 0.064", "O -1.568 1.185 1.166", "Si -0.486 2.163 1.918", "F 0.335 3.244 1.004", "F -1.632 3.333 2.265", "F -0.236 1.961 3.528", "O 0.438 -2.278 -1.550", "O 2.650 -0.732 1.471", "P 1.539 -0.168 2.291", "O 0.405 -1.209 2.631", "O 2.124 0.227 3.708", "O 0.891 1.052 1.621", "O 1.216 1.650 -1.541", "O -1.164 -1.139 -3.441", "O 2.363 -0.582 -1.066", "H -0.521 -1.791 -0.232", "H 0.268 1.372 -1.524", "H -4.096 0.358 -0.073", "H 0.656 -3.217 -1.655", "H -0.085 -2.011 -2.345", "H 1.308 2.247 -0.780", "H -0.208 -1.375 1.852", "H 1.505 0.728 4.272", "H -0.776 -0.791 -4.261", "H 1.936 0.343 -1.251", "H -1.352 0.008 -2.169", "H -1.973 -1.602 -3.715", "H 1.658 -1.275 -1.294", "H 2.514 -0.647 -0.053"]}, "run_times": ["search by a learned potential (OrbMol-v2) plus a model of solvation (32 atoms): 1,171 s on 32 vCPUs (AMD EPYC).", "convergence of saddles, with the descents to their ends, by B3LYP-D4 in C-PCM water, in PySCF, 9 runs (32 atoms): 551 to 1,208 s each on 16 vCPUs (AMD EPYC, Intel Xeon).", "relaxation of the lowest candidates by B3LYP-D4 in C-PCM water, in PySCF, 9 runs (32 atoms): 91 to 941 s each on 16 vCPUs (AMD EPYC, Intel Xeon).", "vibrations by B3LYP-D4 in C-PCM water, in PySCF, 15 runs (32 atoms): 1,178 to 1,915 s each on 32 vCPUs (AMD EPYC, Intel Xeon).", "def2-TZVPD single points in PySCF, in four functionals in SMD water, and in ωB97M-V also in C-PCM and a vacuum, 15 runs (32 atoms): 1,239 to 1,800 s each on 8 vCPUs (AMD EPYC, Intel Xeon).", "search by a learned potential (OrbMol-v2) plus a model of solvation, 2 runs (12 to 20 atoms): 83 to 636 s each on 16 vCPUs (Intel Xeon).", "relaxation of the lowest candidates by B3LYP-D4 in C-PCM water, in PySCF, 4 runs (3 to 12 atoms): 16 to 435 s each on 4 vCPUs (AMD EPYC).", "vibrations by B3LYP-D4 in C-PCM water, in PySCF, 2 runs (12 to 20 atoms): 113 to 343 s each on 16 vCPUs (AMD EPYC).", "relaxation of the lowest candidates by B3LYP-D4 in C-PCM water, in PySCF (20 atoms): 182 s on 8 vCPUs (AMD EPYC).", "search by a learned potential (OrbMol-v2) plus a model of solvation, 3 runs (3 to 9 atoms): 10 to 208 s each on 4 vCPUs (AMD EPYC).", "vibrations by B3LYP-D4 in C-PCM water, in PySCF, 3 runs (3 to 9 atoms): 7 to 62 s each on 4 vCPUs (AMD EPYC).", "def2-TZVPD single points in PySCF, in four functionals in SMD water, and in ωB97M-V also in C-PCM and a vacuum, 5 runs (3 to 20 atoms): 18 to 464 s each on 4 vCPUs (AMD EPYC, Intel Xeon)."]}